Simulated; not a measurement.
{"formula": "SnWF5", "space_group": "C2/c", "property": "band gap", "method": {"name": "HSE06, without phonons or spin–orbit coupling", "program": "dft", "known_error": "In our one test on a magnet of a 4d or 5d metal HSE06's gap was about 2 eV wider than the measured one, and in 44 magnetic insulators of 3d metals it missed by 0.7 eV on average."}, "notes": ["Whether the gap is direct is judged in the zone of the magnetic cell, which is twice as large as the crystal's primitive cell and folds its bands.", "Excitations within a partly filled d shell can absorb light far below this gap.", "Spin–orbit coupling, which is left out, may change this gap.", "An atomic sphere holds only a third to three quarters of a 4d or 5d ion's spin.", "The remaining notes are on the crystal's structure and ground state.", "The gap in r²SCAN+U may be too narrow, but a U on Mo or W can also open a gap in a crystal that is really a metal.", "The magnetic orders were compared without spin–orbit coupling, which is strong on W, and can change which is lowest.", "r²SCAN+U can choose the wrong magnetic order, or give one to a crystal that really has none."], "caution": "The crystal's structure or ground state is in some doubt; see the notes after the results.", "values": {"band_gap_eV": 2.83, "gap_type": "indirect", "least_direct_gap_eV": 2.86, "band_gap_with_spin_orbit_eV": null, "sizes_of_the_largest_moments_within_atomic_spheres_μB": {"W": 1.5}}, "structure": {"cell": {"a": 7.328, "b": 7.506, "c": 7.778, "beta": 97.89}, "sites": [["Sn", "4e", 0, 0.4608, 0.25], ["W", "4a", 0, 0, 0], ["F", "4e", 0, 0.8979, 0.25], ["F", "8f", 0.1036, 0.2346, 0.1218], ["F", "8f", 0.2745, 0.0698, 0.5091]], "relaxed_in": "r²SCAN+U (U = 3 eV on W)", "starting_structure": "a calculated one from the Alexandria database"}, "ground_state": {"method": "r²SCAN+U", "program": "dft", "energy_above_hull_meV_per_atom": 25, "band_gap_eV": 3.06, "band_gap_with_spin_orbit_eV": 3.01, "magnetic_order": "antiferromagnetic"}, "notes_on_the_results": {"notes": ["HSE06 with spin–orbit coupling isn't set up here for magnets. The change that the coupling makes in r²SCAN+U would leave a gap of 2.78 eV, but what it does to this partly filled shell there needn't hold in HSE06.", "The remaining notes are on the crystal's structure and ground state.", "The crystal's relaxation moved far from the starting structure.", "The lowest calculated mixture of competing phases rests on the fitted energy of W, with which that metal's compounds are usually off by 0.1 eV for each of its atoms, and seldom by over 0.3. Alloys and other metal-rich compounds of W are left out in r²SCAN+U, and one of them might lower the mixture."]}, "run_times": {"this_property": ["HSE06 single point with band energies (28 atoms, 18 k-points, bands at 6 k-points, spin-polarised): 95 s on 16 vCPUs (AMD EPYC).", "PBEsol+U single point (28 atoms, 8 k-points, spin-polarised): 13 s on 4 vCPUs (AMD EPYC).", "HSE06 single point (28 atoms, 18 k-points, spin-polarised): 3.0 min on 16 vCPUs (AMD EPYC).", "Together these used 74 vCPU-minutes."]}}